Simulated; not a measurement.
{"formula": "Y3Co2Au", "space_group": "P4/mmm", "property": "relaxed structure and formation energy", "method": {"name": "r²SCAN", "program": "our DFT code", "known_error": "On magnetic metals in our tests, it missed measured formation enthalpies by 0.08 eV per atom and volumes by 2% on average. Its competing phases and elements may have used any of our builds. Put on one zero, their energies agreed within 0.13 meV per atom in nine of ten, but about one magnetic run in fifty ended in another state."}, "notes": ["A learned potential took the relaxation's first steps, and DFT finished it. No distortion of lower symmetry was looked for, except any that an order of spins or orbitals brings, so the crystal may be unstable against one.", "The values with spin–orbit coupling rest on a further run, with no atom moved and the spins started along c. All the others leave it out. In our tests on six compounds, our DFT code and VASP differed by 0.01 eV per atom on average in the coupling's effect on the formation energy.", "The hull is built from a list of measured and predicted phases of these elements, in the same method. Most of those were relaxed by a learned potential and then loosely by DFT, which in a few left the potential's cell as it was.", "In our tests the cohesive energies of 22 transition metals missed by 0.4 eV per atom on average, and a compound carries its elements' errors in proportion.", "The states at the Fermi level are averaged over about 0.1 eV.", "A label such as Y1 counts that element's sites, in the structure's order.", "The formation energy is relative to hcp Y (ferromagnetic in r²SCAN, unlike the real metal; the moments lower that metal by about 40 meV per Y atom), ferromagnetic fcc Co (lower in r²SCAN than its usual form) and fcc Au.", "Our list of phases has no other structure of this formula, so none was compared.", "r²SCAN puts the magnetic metals Cr, Fe and Co too low in energy beside many of their compounds, so one that has been made can seem unstable, most of all where that element is among its competing phases. In our tests, the formation energies of CoSb, Co₂P, Zr₂Co, HfCo₂, FeGe, FeSi and Cr₃Si lay about 0.1 to 0.2 eV per atom above measured ones, but those of Pt's alloys with Cr or Fe (CrPt₃, FePt, FePt₃ and Fe₃Pt) lay about as far below.", "r²SCAN can give a metal moments that are too large, or that the real one lacks, and can choose the wrong order."], "structure": {"cell": {"a": 3.443, "c": 10.491}, "sites": [["Y", "1a", 0, 0, 0], ["Y", "2g", 0, 0, 0.3191], ["Co", "2h", 0.5, 0.5, 0.1649], ["Au", "1d", 0.5, 0.5, 0.5]], "relaxed_in": "r²SCAN", "before_relaxation": {"source": "a calculated one from the Alexandria database", "space_group": "P4/mmm", "cell": {"a": 3.389, "c": 10.684}, "sites": [["Y", "1a", 0, 0, 0], ["Y", "2g", 0, 0, 0.313], ["Co", "2h", 0.5, 0.5, 0.1603], ["Au", "1d", 0.5, 0.5, 0.5]]}}, "values": {"formation_energy_eV_per_atom": -0.381, "energy_above_hull_meV_per_atom": 41, "cohesive_energy_eV_per_atom": 4.59, "band_gap_eV": 0.0, "states_at_fermi_level_per_eV_per_atom": 0.46, "unenhanced_sommerfeld_coefficient_mJ_per_K2_per_mol_of_atoms": 1.08, "density_g_per_cm3": 7.77, "volume_Å3_per_atom": 20.73, "magnetic_order": "antiferromagnetic", "kind_of_order_is_decided_in_this_method": true, "net_moment_μB_per_formula_unit": 0.0, "formation_energy_with_spin_orbit_eV_per_atom": -0.391, "band_gap_with_spin_orbit_eV": 0.0, "states_at_fermi_level_with_spin_orbit_per_eV_per_atom": 0.43, "dimensions_of_bonding": 3, "is_polar": false, "nearest_neighbours_Å": {"Y–Co": 2.92, "Y–Au": 3.09}, "neighbours": {"Y1": "8 Co at 2.99 Å and 6 Y (2 at 3.35 and 4 at 3.44 Å)", "Y2": "4 Co at 2.92 Å, 4 Au at 3.09 Å and 5 Y (1 at 3.35 and 4 at 3.44 Å)", "Co": "8 Y (4 at 2.92 and 4 at 2.99 Å), 5 Co (4 at 3.44 and 1 at 3.46 Å) and 1 Au at 3.52 Å", "Au": "8 Y at 3.09 Å, 4 Au at 3.44 Å and 2 Co at 3.52 Å"}, "lowest_mixture_of_other_formulas": [{"formula": "Y2Au", "space_group": "Pnma", "share_of_atoms": 0.5, "formation_energy_eV_per_atom": -0.709, "structure_is_from": "the Materials Project"}, {"formula": "Y3Co8", "space_group": "Im-3m", "share_of_atoms": 0.367, "formation_energy_eV_per_atom": -0.14, "structure_is_by_analogy": true}, {"formula": "YCo", "space_group": "R-3m", "share_of_atoms": 0.133, "formation_energy_eV_per_atom": -0.116, "structure_is_from": "the Materials Project"}], "energy_above_that_mixture_meV_per_atom": 41}, "run_times": {"relaxation_and_ground_state": ["The learned potential PET-OMat, first guess at the structure, which DFT may not use (6 atoms): 6 s on 4 vCPUs (AMD EPYC).", "Our DFT code, r²SCAN single point, 14 runs: from 7 s (6 atoms, 100 k-points, spin-polarised) to 36 s (12 atoms, 196 k-points, spin-polarised, light settings) on 4 vCPUs (AMD EPYC), summing to 4.9 min.", "Our DFT code, r²SCAN single point, 6 runs (spin-polarised): from 12 s (12 atoms, 192 k-points, light settings) to 26 s (24 atoms, 96 k-points, light settings) on 16 vCPUs (AMD EPYC), summing to 1.7 min.", "Our DFT code, r²SCAN relaxation, 3 runs (spin-polarised): from 11 s (6 atoms, 324 k-points, 6 steps) to 21 s (12 atoms, 144 k-points, 5 steps) on 16 vCPUs (AMD EPYC), summing to 48 s.", "Our DFT code, r²SCAN single point with band energies (12 atoms, 392 k-points, bands at 102 k-points, spin-polarised): 27 s on 16 vCPUs (AMD EPYC).", "Our DFT code, r²SCAN single point with density of states (12 atoms, 98 k-points, 784-point k-mesh for the density of states, spin-polarised): 20 s on 16 vCPUs (AMD EPYC).", "Our DFT code, r²SCAN+SOC single point with density of states (12 atoms, 98 k-points, 784-point k-mesh for the density of states): 62 s on 16 vCPUs (AMD EPYC).", "Together these used 89 vCPU-minutes."]}}